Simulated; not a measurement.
{"series": "Wet etching by HF, with 3 further water molecules: MF₃–M′H₃", "what_changes": "the elements M and M′", "about": "These values are gathered from the members' own records, and the series may have further members that aren't given here. A pair of members is compared in the methods that have both. The methods disagree on it if two put it in opposite orders, each by more than any stated margin, and it's otherwise too close to tell if one is within that margin. Signs are counted likewise. A percentage is null where the mean size is within the margin. Agreement between methods doesn't show that they're right.", "quantities": [{"quantity": "the free-energy barrier at 25 °C, in kJ/mol, as the largest rise from the separate reactants, their complex or an intermediate", "methods_and_checks": ["Each cluster is a free molecule, whose name gives the bond that breaks after a dash, or as atoms 1 and 2 of its SMILES, and one step's rate isn't a film's etch rate. The functionals' values are def2-TZVPD single points by PySCF 2.15.1, in SMD water unless another continuum is named, on B3LYP-D4's structures, which a learned potential proposed, and with B3LYP-D4's vibrations. Any CCSD(T) is Psi4 1.11's DLPNO, with MP2's correction to the basis limit and ωB97M-V's solvation. The separate reactants are the cluster alone, and the etchant with its waters, each at 1 mol/L but for water, which is pure. Every method's barrier is along the path whose top is the lowest found by ωB97M-V, though it may start from a minimum beside that path, and every method's highest free energy is on that same path, which needn't be the lowest by the other methods. These calculations missed their check against measurements. ωB97M-V's barriers are 13 kJ/mol (17%) off on average for molecules in water, and order 49 of 53 clearly different pairs rightly, but its differences are about as far off as the measured ones are large. Against films' etch rates it's 27 kJ/mol (30%) off for Si, Ge and their compounds, and 44 (54%) too low for metals' oxides. It orders only 24 of 35 clear pairs of films rightly, and wrongly makes nitride faster than silica in dilute HF, and Ge slower than Si in H₂O₂."], "members": [{"member": "SiF₃–SiH₃", "note": "Associative. Its record lists a doubt.", "ωB97M-V": 102.9, "PBE0-D3(BJ)": 106.4, "r²SCAN-D4": 94.1, "LC-ωPBE-D3(BJ)": 121.4, "CCSD(T)": 111.9, "ωB97M-V in C-PCM": 114.2}, {"member": "SiF₃–GeH₃", "note": "Associative. Its record lists a doubt.", "ωB97M-V": 87.7, "PBE0-D3(BJ)": 92.6, "r²SCAN-D4": 77.9, "LC-ωPBE-D3(BJ)": 108.8, "CCSD(T)": 93.4, "ωB97M-V in C-PCM": 95.6}, {"member": "GeF₃–SiH₃", "note": "Associative.", "ωB97M-V": 180.7, "PBE0-D3(BJ)": 180.3, "r²SCAN-D4": 151.0, "LC-ωPBE-D3(BJ)": 184.0, "CCSD(T)": 210.8, "ωB97M-V in C-PCM": 188.9}, {"member": "GeF₃–GeH₃", "note": "Associative.", "ωB97M-V": 185.6, "PBE0-D3(BJ)": 185.2, "r²SCAN-D4": 154.5, "LC-ωPBE-D3(BJ)": 188.3, "ωB97M-V in C-PCM": 184.4}, {"member": "SiF₃–SnH₃", "note": "Associative.", "ωB97M-V": 59.6, "PBE0-D3(BJ)": 57.4, "r²SCAN-D4": 43.5, "LC-ωPBE-D3(BJ)": 81.8, "CCSD(T)": 64.0, "ωB97M-V in C-PCM": 66.5}, {"member": "GeF₃–SnH₃", "note": "Associative.", "ωB97M-V": 187.6, "PBE0-D3(BJ)": 182.9, "r²SCAN-D4": 158.7, "LC-ωPBE-D3(BJ)": 201.2, "ωB97M-V in C-PCM": 189.2}], "agreement": {"margin": 4.0, "all methods": {"on_each_member's_sign": {"agree": 6, "disagree": 0}, "on_each_pair's_order": {"agree": 12, "disagree": 1, "too_close_to_tell": 2}}, "PBE0-D3(BJ) against ωB97M-V": {"on_each_member's_sign": {"agree": 6, "disagree": 0}, "on_each_pair's_order": {"agree": 13, "disagree": 0, "too_close_to_tell": 2}, "mean_difference": 0.117, "mean_absolute_difference_as_percent_of_the_mean_size": 2.0, "mean_absolute_difference_in_changes_between_members_as_percent_of_their_mean_size": 6.4}, "r²SCAN-D4 against ωB97M-V": {"on_each_member's_sign": {"agree": 6, "disagree": 0}, "on_each_pair's_order": {"agree": 13, "disagree": 0, "too_close_to_tell": 2}, "mean_difference": -20.7, "mean_absolute_difference_as_percent_of_the_mean_size": 15.5, "mean_absolute_difference_in_changes_between_members_as_percent_of_their_mean_size": 18.2}, "LC-ωPBE-D3(BJ) against ωB97M-V": {"on_each_member's_sign": {"agree": 6, "disagree": 0}, "on_each_pair's_order": {"agree": 14, "disagree": 0, "too_close_to_tell": 1}, "mean_difference": 13.6, "mean_absolute_difference_as_percent_of_the_mean_size": 10.1, "mean_absolute_difference_in_changes_between_members_as_percent_of_their_mean_size": 15.4}, "ωB97M-V in C-PCM against ωB97M-V": {"on_each_member's_sign": {"agree": 6, "disagree": 0}, "on_each_pair's_order": {"agree": 12, "disagree": 1, "too_close_to_tell": 2}, "mean_difference": 5.78, "mean_absolute_difference_as_percent_of_the_mean_size": 4.6, "mean_absolute_difference_in_changes_between_members_as_percent_of_their_mean_size": 8.2}, "CCSD(T) against ωB97M-V": {"on_each_member's_sign": {"agree": 4, "disagree": 0}, "on_each_pair's_order": {"agree": 6, "disagree": 0}, "mean_difference": 12.3, "mean_absolute_difference_as_percent_of_the_mean_size": 11.4, "mean_absolute_difference_in_changes_between_members_as_percent_of_their_mean_size": 21.2}}}, {"quantity": "the path's highest free energy above the separate reactants at 25 °C, in kJ/mol", "methods_and_checks": ["Each cluster is a free molecule, whose name gives the bond that breaks after a dash, or as atoms 1 and 2 of its SMILES, and one step's rate isn't a film's etch rate. The functionals' values are def2-TZVPD single points by PySCF 2.15.1, in SMD water unless another continuum is named, on B3LYP-D4's structures, which a learned potential proposed, and with B3LYP-D4's vibrations. Any CCSD(T) is Psi4 1.11's DLPNO, with MP2's correction to the basis limit and ωB97M-V's solvation. The separate reactants are the cluster alone, and the etchant with its waters, each at 1 mol/L but for water, which is pure. Every method's barrier is along the path whose top is the lowest found by ωB97M-V, though it may start from a minimum beside that path, and every method's highest free energy is on that same path, which needn't be the lowest by the other methods. These calculations missed their check against measurements. ωB97M-V's barriers are 13 kJ/mol (17%) off on average for molecules in water, and order 49 of 53 clearly different pairs rightly, but its differences are about as far off as the measured ones are large. Against films' etch rates it's 27 kJ/mol (30%) off for Si, Ge and their compounds, and 44 (54%) too low for metals' oxides. It orders only 24 of 35 clear pairs of films rightly, and wrongly makes nitride faster than silica in dilute HF, and Ge slower than Si in H₂O₂."], "members": [{"member": "SiF₃–SiH₃", "ωB97M-V": 102.9, "PBE0-D3(BJ)": 106.4, "r²SCAN-D4": 94.1, "LC-ωPBE-D3(BJ)": 121.4, "CCSD(T)": 111.9, "ωB97M-V in C-PCM": 114.2}, {"member": "SiF₃–GeH₃", "ωB97M-V": 87.7, "PBE0-D3(BJ)": 92.6, "r²SCAN-D4": 77.9, "LC-ωPBE-D3(BJ)": 108.8, "CCSD(T)": 93.4, "ωB97M-V in C-PCM": 95.6}, {"member": "GeF₃–SiH₃", "ωB97M-V": 180.7, "PBE0-D3(BJ)": 180.3, "r²SCAN-D4": 150.1, "LC-ωPBE-D3(BJ)": 184.0, "CCSD(T)": 210.8, "ωB97M-V in C-PCM": 188.9}, {"member": "GeF₃–GeH₃", "ωB97M-V": 185.6, "PBE0-D3(BJ)": 185.2, "r²SCAN-D4": 154.5, "LC-ωPBE-D3(BJ)": 188.3, "ωB97M-V in C-PCM": 184.4}, {"member": "SiF₃–SnH₃", "ωB97M-V": 59.6, "PBE0-D3(BJ)": 57.4, "r²SCAN-D4": 43.5, "LC-ωPBE-D3(BJ)": 81.8, "CCSD(T)": 64.0, "ωB97M-V in C-PCM": 66.5}, {"member": "GeF₃–SnH₃", "ωB97M-V": 187.6, "PBE0-D3(BJ)": 182.9, "r²SCAN-D4": 158.7, "LC-ωPBE-D3(BJ)": 201.2, "ωB97M-V in C-PCM": 189.2}], "agreement": {"margin": 4.0, "all methods": {"on_each_member's_sign": {"agree": 6, "disagree": 0}, "on_each_pair's_order": {"agree": 12, "disagree": 1, "too_close_to_tell": 2}}, "PBE0-D3(BJ) against ωB97M-V": {"on_each_member's_sign": {"agree": 6, "disagree": 0}, "on_each_pair's_order": {"agree": 13, "disagree": 0, "too_close_to_tell": 2}, "mean_difference": 0.117, "mean_absolute_difference_as_percent_of_the_mean_size": 2.0, "mean_absolute_difference_in_changes_between_members_as_percent_of_their_mean_size": 6.4}, "r²SCAN-D4 against ωB97M-V": {"on_each_member's_sign": {"agree": 6, "disagree": 0}, "on_each_pair's_order": {"agree": 14, "disagree": 0, "too_close_to_tell": 1}, "mean_difference": -20.9, "mean_absolute_difference_as_percent_of_the_mean_size": 15.6, "mean_absolute_difference_in_changes_between_members_as_percent_of_their_mean_size": 18.5}, "LC-ωPBE-D3(BJ) against ωB97M-V": {"on_each_member's_sign": {"agree": 6, "disagree": 0}, "on_each_pair's_order": {"agree": 14, "disagree": 0, "too_close_to_tell": 1}, "mean_difference": 13.6, "mean_absolute_difference_as_percent_of_the_mean_size": 10.1, "mean_absolute_difference_in_changes_between_members_as_percent_of_their_mean_size": 15.4}, "ωB97M-V in C-PCM against ωB97M-V": {"on_each_member's_sign": {"agree": 6, "disagree": 0}, "on_each_pair's_order": {"agree": 12, "disagree": 1, "too_close_to_tell": 2}, "mean_difference": 5.78, "mean_absolute_difference_as_percent_of_the_mean_size": 4.6, "mean_absolute_difference_in_changes_between_members_as_percent_of_their_mean_size": 8.2}, "CCSD(T) against ωB97M-V": {"on_each_member's_sign": {"agree": 4, "disagree": 0}, "on_each_pair's_order": {"agree": 6, "disagree": 0}, "mean_difference": 12.3, "mean_absolute_difference_as_percent_of_the_mean_size": 11.4, "mean_absolute_difference_in_changes_between_members_as_percent_of_their_mean_size": 21.2}}}, {"quantity": "the free energy of the whole reaction with the neutral reagent, between separate molecules with no explicit water at 25 °C, in kJ/mol", "methods_and_checks": ["Each cluster is a free molecule, whose name gives the bond that breaks after a dash, or as atoms 1 and 2 of its SMILES, and one step's rate isn't a film's etch rate. The functionals' values are def2-TZVPD single points by PySCF 2.15.1, in SMD water unless another continuum is named, on B3LYP-D4's structures, which a learned potential proposed, and with B3LYP-D4's vibrations. Any CCSD(T) is Psi4 1.11's DLPNO, with MP2's correction to the basis limit and ωB97M-V's solvation. The separate reactants are the cluster alone, and the etchant with its waters, each at 1 mol/L but for water, which is pure.", "Against eight measured equilibria, ωB97M-V's net reactions are 28 kJ/mol (109%) too favourable for the four in which HF replaces a borate's OH, and 6 (47%) off on average for the rest.", "Against the NBS tables (Wagman et al., J. Phys. Chem. Ref. Data 11, Suppl. 2, 1982), ωB97M-V in SMD hydrates a lone HF 14 kJ/mol (43%) too weakly, and a water 4 kJ/mol (16%) too strongly, which by itself makes the side with HF too high."], "members": [{"member": "SiF₃–SiH₃", "ωB97M-V": -131.4, "PBE0-D3(BJ)": -113.3, "r²SCAN-D4": -132.9, "LC-ωPBE-D3(BJ)": -116.1, "CCSD(T)": -133.4, "ωB97M-V in C-PCM": -133.7}, {"member": "SiF₃–GeH₃", "ωB97M-V": -112.9, "PBE0-D3(BJ)": -99.6, "r²SCAN-D4": -118.3, "LC-ωPBE-D3(BJ)": -102.7, "CCSD(T)": -116.9, "ωB97M-V in C-PCM": -119.3}, {"member": "GeF₃–SiH₃", "ωB97M-V": 9.3, "PBE0-D3(BJ)": 19.8, "r²SCAN-D4": 4.1, "LC-ωPBE-D3(BJ)": 12.8, "CCSD(T)": 12.6, "ωB97M-V in C-PCM": 12.2}, {"member": "GeF₃–GeH₃", "ωB97M-V": 34.7, "PBE0-D3(BJ)": 41.8, "r²SCAN-D4": 25.8, "LC-ωPBE-D3(BJ)": 32.8, "CCSD(T)": 35.5, "ωB97M-V in C-PCM": 25.0}, {"member": "SiF₃–SnH₃", "ωB97M-V": -107.1, "PBE0-D3(BJ)": -94.0, "r²SCAN-D4": -113.9, "LC-ωPBE-D3(BJ)": -97.9, "CCSD(T)": -111.3, "ωB97M-V in C-PCM": -114.9}, {"member": "GeF₃–SnH₃", "ωB97M-V": 54.8, "PBE0-D3(BJ)": 61.5, "r²SCAN-D4": 45.8, "LC-ωPBE-D3(BJ)": 51.1, "CCSD(T)": 56.0, "ωB97M-V in C-PCM": 40.8}], "agreement": {"margin": 4.0, "all methods": {"on_each_member's_sign": {"agree": 6, "disagree": 0}, "on_each_pair's_order": {"agree": 15, "disagree": 0}}, "PBE0-D3(BJ) against ωB97M-V": {"on_each_member's_sign": {"agree": 6, "disagree": 0}, "on_each_pair's_order": {"agree": 15, "disagree": 0}, "mean_difference": 11.5, "mean_absolute_difference_as_percent_of_the_mean_size": 15.3, "mean_absolute_difference_in_changes_between_members_as_percent_of_their_mean_size": 5.2}, "r²SCAN-D4 against ωB97M-V": {"on_each_member's_sign": {"agree": 6, "disagree": 0}, "on_each_pair's_order": {"agree": 15, "disagree": 0}, "mean_difference": -6.13, "mean_absolute_difference_as_percent_of_the_mean_size": 8.2, "mean_absolute_difference_in_changes_between_members_as_percent_of_their_mean_size": 3.4}, "LC-ωPBE-D3(BJ) against ωB97M-V": {"on_each_member's_sign": {"agree": 6, "disagree": 0}, "on_each_pair's_order": {"agree": 15, "disagree": 0}, "mean_difference": 5.43, "mean_absolute_difference_as_percent_of_the_mean_size": 9.7, "mean_absolute_difference_in_changes_between_members_as_percent_of_their_mean_size": 9.2}, "CCSD(T) against ωB97M-V": {"on_each_member's_sign": {"agree": 6, "disagree": 0}, "on_each_pair's_order": {"agree": 15, "disagree": 0}, "mean_difference": -0.817, "mean_absolute_difference_as_percent_of_the_mean_size": 3.4, "mean_absolute_difference_in_changes_between_members_as_percent_of_their_mean_size": 3.8}, "ωB97M-V in C-PCM against ωB97M-V": {"on_each_member's_sign": {"agree": 6, "disagree": 0}, "on_each_pair's_order": {"agree": 15, "disagree": 0}, "mean_difference": -6.22, "mean_absolute_difference_as_percent_of_the_mean_size": 9.6, "mean_absolute_difference_in_changes_between_members_as_percent_of_their_mean_size": 7.3}}}]}